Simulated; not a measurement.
{"series": "Ions by the loss of OH2 from MF4(OH2), in the gas", "what_changes": "the central atom, M", "about": "These values are gathered from the members' own records, and the series may have further members that aren't given here. A pair of members is compared in the methods that have both. The methods disagree on it if two put it in opposite orders, each by more than any stated margin, and it's otherwise too close to tell if one is within that margin. Signs are counted likewise. A percentage is null where the mean size is within the margin. Agreement between methods doesn't show that they're right.", "quantities": [{"quantity": "the threshold at 0 K of dissociative ionisation, in eV", "methods_and_checks": ["A threshold is the least energy that an electron has to bring for the parts at rest, with no barrier or resonance calculated, and a negative one means that the step gives out energy. Single points in PySCF, in a triple-zeta basis with diffuse functions (quadruple zeta for CCSD(T)), on ωB97X-D3(BJ) structures, with a shared spin–orbit shift and, unless the value is vertical, zero-point energy. A member may never have been made. Each ion has the lowest form that any start reached. Other isomers weren't searched for, and may lie lower. The check that follows covers only the members that are marked as within it. On 16 measured thresholds of dissociative ionisation (of halomethanes, three hydrides and three carbonyls), ωB97M-V is off by a mean of 0.25 eV (2.1%), which passes the limit of 3% that was set beforehand, as do its trends."], "members": [{"member": "e⁻ + TiF4(OH2) → TiF4⁺ + H2O + 2 e⁻", "ωB97M-V": 14.86, "PBE0-D3(BJ)": 14.74, "r²SCAN-D4": 14.81, "B2GP-PLYP-D3(BJ)": 14.88, "CCSD(T)": 14.98}, {"member": "e⁻ + ZrF4(OH2) → ZrF4⁺ + H2O + 2 e⁻", "ωB97M-V": 14.51, "PBE0-D3(BJ)": 14.29, "r²SCAN-D4": 14.16, "B2GP-PLYP-D3(BJ)": 14.75, "CCSD(T)": 14.84}, {"member": "e⁻ + HfF4(OH2) → HfF4⁺ + H2O + 2 e⁻", "ωB97M-V": 14.79, "PBE0-D3(BJ)": 14.55, "r²SCAN-D4": 14.46, "B2GP-PLYP-D3(BJ)": 15.01, "CCSD(T)": 15.08}, {"member": "e⁻ + GeF4(OH2) → GeF4⁺ + H2O + 2 e⁻", "ωB97M-V": 15.0, "PBE0-D3(BJ)": 14.8, "r²SCAN-D4": 14.65, "B2GP-PLYP-D3(BJ)": 15.19, "CCSD(T)": 15.32}, {"member": "e⁻ + SnF4(OH2) → SnF4⁺ + H2O + 2 e⁻", "ωB97M-V": 14.74, "PBE0-D3(BJ)": 14.52, "r²SCAN-D4": 14.38, "B2GP-PLYP-D3(BJ)": 14.93, "CCSD(T)": 15.05}], "agreement": {"margin": 0.05, "all methods": {"on_each_member's_sign": {"agree": 5, "disagree": 0}, "on_each_pair's_order": {"agree": 6, "disagree": 3, "too_close_to_tell": 1}}, "PBE0-D3(BJ) against ωB97M-V": {"on_each_member's_sign": {"agree": 5, "disagree": 0}, "on_each_pair's_order": {"agree": 9, "disagree": 0, "too_close_to_tell": 1}, "mean_difference": -0.2, "mean_absolute_difference_as_percent_of_the_mean_size": 1.4, "mean_absolute_difference_in_changes_between_members_as_percent_of_their_mean_size": 23.6}, "r²SCAN-D4 against ωB97M-V": {"on_each_member's_sign": {"agree": 5, "disagree": 0}, "on_each_pair's_order": {"agree": 8, "disagree": 1, "too_close_to_tell": 1}, "mean_difference": -0.288, "mean_absolute_difference_as_percent_of_the_mean_size": 1.9, "mean_absolute_difference_in_changes_between_members_as_percent_of_their_mean_size": 58.2}, "B2GP-PLYP-D3(BJ) against ωB97M-V": {"on_each_member's_sign": {"agree": 5, "disagree": 0}, "on_each_pair's_order": {"agree": 7, "disagree": 1, "too_close_to_tell": 2}, "mean_difference": 0.172, "mean_absolute_difference_as_percent_of_the_mean_size": 1.2, "mean_absolute_difference_in_changes_between_members_as_percent_of_their_mean_size": 42.7}, "CCSD(T) against ωB97M-V": {"on_each_member's_sign": {"agree": 5, "disagree": 0}, "on_each_pair's_order": {"agree": 7, "disagree": 2, "too_close_to_tell": 1}, "mean_difference": 0.274, "mean_absolute_difference_as_percent_of_the_mean_size": 1.9, "mean_absolute_difference_in_changes_between_members_as_percent_of_their_mean_size": 40.9}}}, {"quantity": "the threshold at 0 K of dissociative attachment, with the electron on what remains, in eV", "methods_and_checks": ["A threshold is the least energy that an electron has to bring for the parts at rest, with no barrier or resonance calculated, and a negative one means that the step gives out energy. Single points in PySCF, in a triple-zeta basis with diffuse functions (quadruple zeta for CCSD(T)), on ωB97X-D3(BJ) structures, with a shared spin–orbit shift and, unless the value is vertical, zero-point energy. A member may never have been made. Each ion has the lowest form that any start reached. Other isomers weren't searched for, and may lie lower. Thresholds of attachment aren't checked against measurements."], "members": [{"member": "e⁻ + TiF4(OH2) → TiF4⁻ + H2O", "ωB97M-V": -1.28, "PBE0-D3(BJ)": -1.13, "r²SCAN-D4": -0.65, "B2GP-PLYP-D3(BJ)": -1.15, "CCSD(T)": -1.14}, {"member": "e⁻ + ZrF4(OH2) → ZrF4⁻ + H2O", "ωB97M-V": 0.16, "PBE0-D3(BJ)": 0.09, "r²SCAN-D4": 0.12, "B2GP-PLYP-D3(BJ)": 0.17, "CCSD(T)": 0.16}, {"member": "e⁻ + HfF4(OH2) → HfF4⁻ + H2O", "ωB97M-V": 0.37, "PBE0-D3(BJ)": 0.28, "r²SCAN-D4": 0.31, "B2GP-PLYP-D3(BJ)": 0.36, "CCSD(T)": 0.33}, {"member": "e⁻ + GeF4(OH2) → GeF4⁻ + H2O", "ωB97M-V": -1.19, "PBE0-D3(BJ)": -1.22, "r²SCAN-D4": -1.21, "B2GP-PLYP-D3(BJ)": -1.11, "CCSD(T)": -0.98}, {"member": "e⁻ + SnF4(OH2) → SnF4⁻ + H2O", "ωB97M-V": -1.76, "PBE0-D3(BJ)": -1.81, "r²SCAN-D4": -1.79, "B2GP-PLYP-D3(BJ)": -1.77, "CCSD(T)": -1.64}], "agreement": {"margin": 0.05, "all methods": {"on_each_member's_sign": {"agree": 5, "disagree": 0}, "on_each_pair's_order": {"agree": 9, "disagree": 1}}, "PBE0-D3(BJ) against ωB97M-V": {"on_each_member's_sign": {"agree": 5, "disagree": 0}, "on_each_pair's_order": {"agree": 9, "disagree": 1}, "mean_difference": -0.018, "mean_absolute_difference_as_percent_of_the_mean_size": 8.2, "mean_absolute_difference_in_changes_between_members_as_percent_of_their_mean_size": 9.1}, "r²SCAN-D4 against ωB97M-V": {"on_each_member's_sign": {"agree": 5, "disagree": 0}, "on_each_pair's_order": {"agree": 9, "disagree": 1}, "mean_difference": 0.096, "mean_absolute_difference_as_percent_of_the_mean_size": 16.4, "mean_absolute_difference_in_changes_between_members_as_percent_of_their_mean_size": 24.6}, "B2GP-PLYP-D3(BJ) against ωB97M-V": {"on_each_member's_sign": {"agree": 5, "disagree": 0}, "on_each_pair's_order": {"agree": 9, "disagree": 0, "too_close_to_tell": 1}, "mean_difference": 0.04, "mean_absolute_difference_as_percent_of_the_mean_size": 5.0, "mean_absolute_difference_in_changes_between_members_as_percent_of_their_mean_size": 6.5}, "CCSD(T) against ωB97M-V": {"on_each_member's_sign": {"agree": 5, "disagree": 0}, "on_each_pair's_order": {"agree": 10, "disagree": 0}, "mean_difference": 0.086, "mean_absolute_difference_as_percent_of_the_mean_size": 10.7, "mean_absolute_difference_in_changes_between_members_as_percent_of_their_mean_size": 11.2}}}]}